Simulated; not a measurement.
{"material": "amorphous Zn₈₀In₂₀ oxide", "nominal_atomic_percent": {"In": 9.52, "O": 52.38, "Zn": 38.1}, "how_its_cells_were_made": "The learned potential PET-MAD-S 1.6 cooled 6 melts of about 104 atoms (starting temperature 2700 to 3200 K) at 60 to 200 K/ps, with its pressure corrected to DFT's, to 45% of their starting temperature, and then to 300 K in a few ps. VASP, in r²SCAN+rVV10 without spin, then relaxed each glass's atoms and volume at 0 K. Springs kept the hot anions from pairing. So fast a quench leaves more disorder than a real glass has, and the composition may really crystallise or unmix.", "cell": "Number 5 of 6. One cell's values scatter about the glass's.", "atoms_in_the_cell": {"In": 10, "O": 55, "Zn": 40}, "structure": {"method": "A learned potential's quench, last relaxed in r²SCAN+rVV10 by our DFT code.", "cubic_cell_side_angstrom": 10.961, "positions_angstrom": {"In": [[0.09, 3.22, 1.37], [5.82, 4.0, 4.66], [8.52, 1.27, 4.83], [1.11, 0.63, 4.55], [2.6, 8.53, 10.52], [4.43, 0.06, 10.65], [7.83, 9.86, 10.72], [0.99, 8.48, 3.03], [5.73, 9.99, 5.6], [1.53, 5.1, 9.02]], "O": [[3.56, 1.18, 9.1], [5.27, 10.65, 3.59], [1.38, 4.35, 5.0], [1.77, 10.61, 6.46], [8.19, 1.03, 2.82], [9.21, 3.41, 8.09], [1.35, 3.25, 7.85], [9.72, 3.82, 2.83], [3.15, 3.96, 9.94], [2.01, 4.12, 1.81], [4.52, 3.55, 6.47], [0.93, 8.97, 9.24], [8.43, 7.64, 4.7], [9.65, 10.62, 0.5], [6.63, 8.71, 7.13], [0.08, 0.92, 8.58], [6.51, 3.72, 2.64], [4.93, 0.44, 6.83], [4.12, 5.03, 3.95], [5.22, 6.12, 0.81], [7.67, 5.15, 10.5], [7.86, 6.05, 7.89], [9.81, 9.08, 7.25], [4.2, 9.25, 0.84], [10.78, 4.85, 10.86], [6.36, 0.52, 0.3], [2.59, 5.7, 7.19], [3.92, 9.4, 9.09], [2.27, 6.5, 10.55], [0.84, 7.85, 5.15], [3.46, 1.19, 1.29], [2.7, 7.34, 2.44], [2.46, 10.02, 3.68], [0.01, 6.03, 7.9], [2.75, 1.98, 4.34], [6.61, 8.33, 10.05], [7.78, 10.59, 5.68], [10.44, 1.84, 5.44], [4.18, 8.51, 5.77], [10.55, 10.01, 3.9], [1.0, 1.89, 0.0], [9.49, 7.81, 10.33], [7.38, 2.86, 5.49], [0.4, 1.35, 2.59], [8.16, 0.22, 9.1], [8.2, 6.35, 2.1], [7.25, 9.2, 1.68], [5.98, 5.83, 5.77], [8.85, 2.48, 0.16], [9.87, 5.3, 5.32], [10.9, 6.8, 2.28], [6.33, 2.92, 8.8], [5.44, 7.69, 3.18], [1.31, 9.5, 1.06], [5.09, 6.22, 8.77]], "Zn": [[10.67, 2.35, 7.32], [4.77, 2.12, 7.75], [3.37, 10.65, 7.65], [0.39, 10.2, 7.76], [8.09, 10.03, 7.54], [5.77, 8.02, 0.87], [10.77, 9.19, 10.84], [8.14, 2.86, 2.09], [0.97, 6.07, 5.96], [1.57, 6.01, 1.42], [1.78, 1.89, 9.16], [4.09, 5.58, 10.33], [2.94, 2.91, 0.53], [5.36, 8.2, 8.49], [1.58, 0.45, 1.29], [6.5, 4.89, 8.92], [10.6, 3.67, 4.57], [4.0, 9.05, 2.83], [4.48, 5.51, 7.08], [9.86, 0.06, 2.37], [4.22, 6.14, 2.42], [9.22, 4.07, 9.96], [2.61, 3.8, 3.63], [7.54, 2.88, 7.32], [3.79, 0.84, 3.29], [2.37, 8.96, 5.55], [4.7, 6.93, 4.84], [7.27, 1.79, 10.07], [6.62, 10.96, 2.27], [9.68, 6.38, 0.78], [2.57, 3.71, 6.39], [7.87, 6.95, 9.61], [7.42, 7.9, 3.1], [9.91, 8.74, 5.32], [7.41, 7.1, 6.27], [9.42, 6.02, 3.61], [9.4, 5.17, 7.14], [6.85, 5.15, 1.37], [9.99, 1.1, 10.16], [10.5, 7.72, 8.52]]}}, "density": {"method": "The volume that VASP's r²SCAN+rVV10 gave after the learned potential's quench.", "known_error": "It was 4% from the measured density (root mean square) in 45 oxide glasses and dense films.", "g_per_cm3": 5.86}, "thermal_conductivity": {"method": "Calculated by the harmonic theory of Allen and Feldman, in r²SCAN+rVV10 without spin, by our plane-wave PAW DFT code. That relaxed the cell's atoms again at its volume, to 0.003 eV/Å, and found its force constants by perturbation theory, at 500 eV and Γ. They were interpolated to 4×4×4 wavevectors, with the long-ranged forces of the Born charges. A mode's diffusivity sums its couplings to the others by the heat flux, and we gave that sum's delta function a Gaussian's standard deviation of 0.86 meV, which is four spacings of the lower half of the modes. The modes have Bose–Einstein statistics, and the structure is frozen at every temperature. Anharmonicity, the long free paths of sound waves, any electrons' heat and a film's interfaces are left out.", "known_error": "It usually reads low, and it failed its check on films. For about 55 bulk oxide glasses at room temperature, it gave a median 0.8 of the measured value, and 0.65 to 1.1 for eight in ten. About a quarter of those were measured as diffusivities, which we multiplied by our own heat capacities. For 19 oxide and nitride films the median was 0.8 too, but that range was 0.5 to 1.6, and it predicted the changes between one laboratory's films no better than assuming none. In–Zn and In–Ga–Zn oxides read 0.45 to 0.75, and no oxide of Hf or Zr could be checked. Other temperatures are nearly unchecked, and the cold values can be much lower still, as Si₃N₄'s was at 100 K.", "at_300_k_w_per_m_k": 0.751, "along_x_y_and_z_at_300_k_w_per_m_k": [0.748, 0.723, 0.78], "by_temperature_w_per_m_k": {"100 K": 0.46, "150 K": 0.58, "200 K": 0.66, "250 K": 0.714, "300 K": 0.751, "400 K": 0.794, "500 K": 0.817, "600 K": 0.831}}, "dielectric_response": {"method": "Perturbation theory in r²SCAN+rVV10 by our DFT code, on a shifted 2×2×2 mesh, with the ions' part from the harmonic modes at Γ. One soft mode can dominate that part in a cell.", "known_error": "These weren't themselves checked against measurements. In 356 oxide cells both constants were a median 2% above those of a method in VASP, whose static constant erred by about 25% against measured oxides. That one was 1.6 to 1.8 times too high for five of nine films with much La or Zr, and only 0.4 to 0.6 of the four highest measured constants, those of Nb₂O₅, SrTa₂O₆, LaLuO₃ and a bismuth borate.", "electronic_dielectric_constant": 4.47, "static_dielectric_constant": 12.6, "mean_born_charges_e": {"In": 3.14, "O": -2.09, "Zn": 2.09}}, "notes_on_the_results": {"remarks": ["1 of the 6 melts showed Bragg peaks at first, and ended amorphous only when cooled again, faster."]}, "run_times": ["r²SCAN+rVV10 relaxation, perturbation theory with a field and Allen–Feldman sums in our DFT code (105 atoms): 1,016 s on 16 vCPUs (AMD EPYC)."]}